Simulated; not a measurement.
{"formula": "Ti2Pd2Zn", "space_group": "P4/mbm", "property": "plasma frequency and Fermi velocity", "method": {"name": "r²SCAN", "program": "The DFT code and BoltzTraP2 26.3.1", "known_error": "In our tests on 28 metals, its plasma frequencies missed the measured ones by 13% in the median and were mostly too high, most of all in the magnets Fe and FeSn, at 1.7 and 2.6 times the measured."}, "notes": ["BoltzTraP2 interpolated the bands from 140 irreducible k-points. The sums over the Fermi surface are at 300 K, without spin–orbit coupling. The plasma frequency is Drude's, unscreened. All electrons are taken to have one mean free path λ, which isn't calculated. Correlations that make electrons heavier are left out."], "values": {"plasma_frequency_eV": 3.43, "rms_fermi_velocity_1e5_m_per_s": 3.77, "resistivity_times_mean_free_path_1e-16_ohm_m2": 16.5, "lowest_plasma_frequency_eV": 2.6, "highest_plasma_frequency_eV": 4.66, "resistivity_times_mean_free_path_along_best_axis_1e-16_ohm_m2": 9.51, "resistivity_times_mean_free_path_along_worst_axis_1e-16_ohm_m2": 26.2}, "structure": {"cell": {"a": 7.219, "c": 3.063}, "sites": [["Ti", "4g", 0.1701, 0.6701, 0], ["Pd", "4h", 0.3683, 0.8683, 0.5], ["Zn", "2b", 0, 0, 0.5]], "relaxed_in": "r²SCAN", "starting_structure": "a calculated one from the Alexandria database"}, "ground_state": {"method": "r²SCAN", "program": "dft", "energy_above_hull_meV_per_atom": 112, "magnetic_order": "none"}, "notes_on_the_results": {"notes": ["The plasma frequency is 2.60 eV in the ab plane and 4.66 along c, with a root mean square of 3.43. On their own k-mesh, these sums have 0.51 states per eV and atom at the Fermi level.", "The resistivity times λ is 26.2 × 10⁻¹⁶ Ω m² in the ab plane and 9.51 along c, with a harmonic mean of 16.5."]}, "run_times": {"this_property": ["r²SCAN single point with band energies (10 atoms, 288 k-points, bands at 60 k-points): 10 s on 4 vCPUs (AMD EPYC).", "r²SCAN single point with band energies, 2 runs (10 atoms, 288 k-points): 10 s (bands at 140 k-points) and 17 s (bands at 320 k-points) on 16 vCPUs (Intel Xeon).", "BoltzTraP2, band interpolation and Boltzmann transport, 2 runs (10 atoms, 7 bands): 3 s (140 irreducible k-points) and 4 s (60 irreducible k-points) on 4 vCPUs (AMD EPYC).", "Together these used 8.3 vCPU-minutes."]}}